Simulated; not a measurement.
{"formula": "CuTiTeO6", "space_group": "C2/c", "property": "orbital make-up of the electronic states", "method": {"name": "r²SCAN+U (U = 3 eV on Cu and 1.4 eV on Ti), with Löwdin's projections of the states", "program": "our DFT code", "known_error": "In our tests on eleven compounds of Cr to Ni, VASP's U, which acts on other orbitals than our DFT code's, gave the d states 1 to 9 points more of the valence edge, in one made the lowest empty state another band's, and moved the d states' centre up by up to 0.4 eV and the anion's p down by up to 0.6 in the five where those were compared, while another choice of orbitals often changes a share by 10 to 60% of itself."}, "notes": ["Our DFT code projects the states on free atoms' orbitals, made orthogonal by Löwdin's method, and our own script averages over energy, so counts and shares are approximate.", "A shell's centre is the mean energy of the middle 80% of its filled states, over all its element's atoms, and its marks are the means around their 10% and 90% points. Its count includes its share of the bonds, so a formally empty shell has one too.", "What a shell has below the lowest energy that is counted, as in the 2s bands of N, O and F, is left out, so its count can be short.", "Energies are from the valence-band top, and states are counted down to −12 eV, or −17 for Te 5s. A shell may have gaps between its marks, so its centre is a mean and needn't be a level. Weight in a distant band can pull a mark far out, and the centre too.", "The U lowers the filled states of the shell that it acts on and raises the empty ones, so these figures depend on its size.", "The shares of the highest filled and the lowest empty state are means over any states that are degenerate with them. Those within 0.3 eV can differ, since a flatter band nearby can outweigh that state.", "The rest of the states lies in shells that aren't named, such as most elements' outer s, or in no orbital, as between the atoms. Most metals' empty p shells aren't projected on, so their neighbours' counts and shares take in part of that weight.", "These states are calculated without spin–orbit coupling, which would split Te 5p.", "The remaining notes are on the crystal's structure and ground state.", "In our tests on ten oxides and oxychlorides of divalent Cu, the gap in r²SCAN with a U missed measured ones by 0.4 eV on average, and was from 1.0 too narrow to 0.4 too wide.", "r²SCAN+U can choose the wrong magnetic order, or give one to a crystal that really has none.", "With a U, an order of the d orbitals can distort a crystal far more than it really does."], "caution": "The crystal's structure or ground state is in some doubt; see the notes after the results.", "values": {"filled_shells": {"Cu 3d": {"electrons_per_atom": 9.2, "centre_eV": -3.32, "lower_mark_eV": -5.2, "upper_mark_eV": -1.5}, "Ti 3d": {"electrons_per_atom": 1.9, "centre_eV": -3.15, "lower_mark_eV": -5.8, "upper_mark_eV": -1.1}, "Te 5s": {"electrons_per_atom": 0.7, "centre_eV": -9.39, "lower_mark_eV": -9.6, "upper_mark_eV": -7.6}, "Te 5p": {"electrons_per_atom": 1.2, "centre_eV": -5.5, "lower_mark_eV": -6.3, "upper_mark_eV": -3.3}, "O 2p": {"electrons_per_atom": 5.0, "centre_eV": -2.6, "lower_mark_eV": -5.7, "upper_mark_eV": -0.6}}, "shares_within_0.3_eV_of_the_valence_band_top_percent": {"O 2p": 92, "Cu 3d": 4, "Ti 3d": 2, "the rest": 2}, "shares_within_0.3_eV_of_the_conduction_band_bottom_percent": {"Cu 3d": 69, "O 2p": 20, "Ti 3d": 5, "Te 5s": 1, "the rest": 6}, "shares_of_the_highest_filled_state_percent": {"O 2p": 93, "Cu 3d": 4, "the rest": 2}, "shares_of_the_lowest_empty_state_percent": {"Cu 3d": 70, "O 2p": 17, "Ti 3d": 4, "Te 5s": 1, "the rest": 6}}, "structure": {"cell": {"a": 4.96, "b": 9.102, "c": 9.016, "beta": 91.07}, "sites": [["Cu", "4a", 0, 0, 0], ["Ti", "4e", 0, 0.3069, 0.25], ["Te", "4e", 0, 0.6331, 0.25], ["O", "8f", 0.1575, 0.4751, 0.3644], ["O", "8f", 0.1796, 0.1467, 0.3707], ["O", "8f", 0.1829, 0.2192, 0.8616]], "relaxed_in": "r²SCAN+U (U = 3 eV on Cu and 1.4 eV on Ti)", "starting_structure": "a calculated one from the Alexandria database"}, "ground_state": {"method": "r²SCAN+U", "program": "our DFT code", "energy_above_hull_meV_per_atom": 67, "magnetic_order": "antiferromagnetic"}, "notes_on_the_results": {"notes": ["The remaining notes are on the crystal's structure and ground state.", "The crystal's relaxation began in space group P-31c with 18 atoms in the primitive cell, and didn't keep that symmetry.", "The crystal lies 67 meV per atom above another structure of this formula, one from our own calculations in space group Pc.", "The electrons with a U may settle in several states, and this is the lowest that a search found in this cell."]}, "run_times": {"this_property": ["Our DFT code, r²SCAN+U single point with density of states (36 atoms, 45 k-points, 462-point k-mesh for the density of states, spin-polarised): 2.9 min on 16 vCPUs (AMD EPYC)."]}}